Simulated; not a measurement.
{"series": "on bare Cu(111): first a precursor of Si dissociates at its bond to Cl; and in this step the two parts join again and leave", "what_changes": "the rest of the precursor", "about": "These values are gathered from the members' own records, and the series may have further members that aren't given here. A pair of members is compared in the methods that have both. The methods disagree on it if two put it in opposite orders, each by more than any stated margin, and it's otherwise too close to tell if one is within that margin. Signs are counted likewise. A percentage is null where the mean size is within the margin. Agreement between methods doesn't show that they're right.", "quantities": [{"quantity": "the barrier from the lowest earlier minimum on the surface to the saddle, in eV"}, {"quantity": "the largest rise on the whole way from the reactants to the products, any desorption included, in eV", "methods_and_checks": ["Plane-wave PAW DFT on slabs in the DFT code, with no zero-point terms. A learned potential proposed the structures, r²SCAN+rVV10 converged them, and any other method is a single point on those. This sort of step hasn't been checked against measurements. Where 17 of our saddles' energies from the gas were set against experiments, mostly for small molecules on silicon and metals, r²SCAN+rVV10 was off by 0.38 eV on average (70% of their mean size), and too low in 16. On the same structures the error was 0.30 eV (55%) in rev-vdW-DF2, 0.28 eV (51%) in RPBE. RPBE has no dispersion term, so can put a state that dispersion binds, as it does a large adsorbed molecule, far too high. The methods' agreement is therefore also counted without it."], "members": [{"member": "SiH₃Cl", "note": "Its own record lists a doubt. On a finer k-mesh, r²SCAN+rVV10 gives 1.37 eV. No saddle was sought for its molecule's release from the metal.", "r²SCAN+rVV10": 1.35, "rev-vdW-DF2": 0.89, "RPBE": 0.91}, {"member": "SiMe₃Cl", "r²SCAN+rVV10": 1.44, "rev-vdW-DF2": 1.19, "RPBE": 1.0}], "agreement": {"margin": 0.03, "all methods but RPBE": {"on_each_member's_sign": {"agree": 2, "disagree": 0}, "on_each_pair's_order": {"agree": 1, "disagree": 0}}, "all methods": {"on_each_member's_sign": {"agree": 2, "disagree": 0}, "on_each_pair's_order": {"agree": 1, "disagree": 0}}, "rev-vdW-DF2 against r²SCAN+rVV10": {"on_each_member's_sign": {"agree": 2, "disagree": 0}, "on_each_pair's_order": {"agree": 1, "disagree": 0}, "mean_difference": -0.355, "mean_absolute_difference_as_percent_of_the_mean_size": 25.4, "mean_absolute_difference_in_changes_between_members_as_percent_of_their_mean_size": 233.3}, "RPBE against r²SCAN+rVV10": {"on_each_member's_sign": {"agree": 2, "disagree": 0}, "on_each_pair's_order": {"agree": 1, "disagree": 0}, "mean_difference": -0.44, "mean_absolute_difference_as_percent_of_the_mean_size": 31.5, "mean_absolute_difference_in_changes_between_members_as_percent_of_their_mean_size": 0.0}}}, {"quantity": "the reaction energy, in eV", "methods_and_checks": ["Plane-wave PAW DFT on slabs in the DFT code, with no zero-point terms. A learned potential proposed the structures, r²SCAN+rVV10 converged them, and any other method is a single point on those. This sort of step hasn't been checked against measurements. Where 17 of our saddles' energies from the gas were set against experiments, mostly for small molecules on silicon and metals, r²SCAN+rVV10 was off by 0.38 eV on average (70% of their mean size), and too low in 16. On the same structures the error was 0.30 eV (55%) in rev-vdW-DF2, 0.28 eV (51%) in RPBE. RPBE has no dispersion term, so can put a state that dispersion binds, as it does a large adsorbed molecule, far too high. The methods' agreement is therefore also counted without it."], "members": [{"member": "SiH₃Cl", "note": "Its own record lists a doubt. On a finer k-mesh, r²SCAN+rVV10 gives 1.37 eV. No saddle was sought for its molecule's release from the metal.", "r²SCAN+rVV10": 1.35, "rev-vdW-DF2": 0.84, "RPBE": -0.1}, {"member": "SiMe₃Cl", "r²SCAN+rVV10": 1.04, "rev-vdW-DF2": 0.59, "RPBE": -0.79}], "agreement": {"margin": 0.03, "all methods but RPBE": {"on_each_member's_sign": {"agree": 2, "disagree": 0}, "on_each_pair's_order": {"agree": 1, "disagree": 0}}, "all methods": {"on_each_member's_sign": {"agree": 0, "disagree": 2}, "on_each_pair's_order": {"agree": 1, "disagree": 0}}, "rev-vdW-DF2 against r²SCAN+rVV10": {"on_each_member's_sign": {"agree": 2, "disagree": 0}, "on_each_pair's_order": {"agree": 1, "disagree": 0}, "mean_difference": -0.48, "mean_absolute_difference_as_percent_of_the_mean_size": 40.2, "mean_absolute_difference_in_changes_between_members_as_percent_of_their_mean_size": 19.4}, "RPBE against r²SCAN+rVV10": {"on_each_member's_sign": {"agree": 0, "disagree": 2}, "on_each_pair's_order": {"agree": 1, "disagree": 0}, "mean_difference": -1.64, "mean_absolute_difference_as_percent_of_the_mean_size": 137.2, "mean_absolute_difference_in_changes_between_members_as_percent_of_their_mean_size": 122.6}}}]}